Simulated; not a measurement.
{"material": "anatase TiO₂ with 1 Hf for Ti in 8 formula units, as a (001) film at 0% biaxial strain", "wanted": "its permittivity, soft modes and gap, as a capacitor's dielectric", "series": ["anatase TiO₂ with 1 M for Ti in 8 formula units, as a (001) film at 0% biaxial strain: M changes", "anatase TiO₂ with 1 Hf for Ti in 8 formula units, as a (001) film under biaxial strain: the strain changes", "anatase TiO₂ with 1 Hf for Ti in 8 formula units, as a (hkl) film at 0% biaxial strain: the film's plane changes"], "method": "Plane-wave PAW DFT in VASP 6.6.1 (a patched build, r10), at 0 K and without spin, in a neutral periodic cell, Ti₇HfO₁₆. It has a cutoff of 600 eV, mostly the GW potentials, a correction for Pulay stress, and 8 k-points, moved a quarter of a step off Γ. The learned potential PET-MAD searched for distortions from 33 shaken starts, and PBEsol relaxed its lowest minimum. Each functional relaxed the atoms and the lattice itself, and went on downhill wherever a vibration at Γ was unstable, alone or with a strain, whose stiffness was taken from the learned potential. So only distortions with this cell's period were tried. The film is a bulk cell with no surfaces, which can stretch and shear out of its plane. Its strain is counted from the stress-free cell's lattice in the same functional, with the shear that its dopants' order gives it, and is positive in tension. Force constants are by central differences: along all 69 directions in PBEsol, and along the soft and polar ones (16 in r²SCAN+rVV10 and 16 in the LDA) in the others, with PBEsol's between the rest. Optical permittivities and Born charges are by perturbation theory, which VASP doesn't have for meta-GGAs. So each permittivity that is labelled r²SCAN+rVV10 has that functional's structure and forces, but PBEsol's optical part and Born charges on that structure. For fields of 1 MV/cm, the atoms are relaxed at fixed strain under the field's forces on their zero-field Born charges, with the symmetry that the field leaves. Gaps are on a finer mesh through Γ. A hybrid's is for the r²SCAN+rVV10 structure, as PBEsol's gap there plus the hybrid's change from it on a coarse mesh. The dielectric-dependent hybrid is PBE0 with its share of exact exchange set to 1 over PBEsol's mean optical permittivity there.", "definitions": "Permittivities are relative and at fixed strain, for one domain with classical ions at 0 K, and have no part from moving walls, hopping defects or carriers. a, b and c are the conventional axes of the ideal anatase structure, as this cell deforms them. Where it shears them, values along a, b and c are along the three perpendicular directions that lie nearest to them. A mean is a third of the trace. A numerical range is for every force constant being 0.1 eV/Å² stiffer or softer, and a permittivity is given as over a value where a direction that carries a dipole is too flat to resolve. The permittivity between two fields is the change in electric displacement over the change in field, each applied to the relaxed cell. An axis's soft mode is the lowest transverse vibration that gives at least a tenth of the ions' permittivity along it, or else the one that gives most. Where several give about a tenth, a slight change in the forces can change which that is. Even with no strain, a film's plane can split equal vibrations, and so their share. A negative frequency is an imaginary one. A polar distortion is one that allows a polarisation which the ions on their ideal sites wouldn't, and may be only a dopant's off-centring. Shifts are from the nearest ideal sites, less the anions' mean shift. Their polarisation has no part from the electrons, and includes that of the atoms that move around a dopant or vacancy, which isn't ferroelectricity. Space groups hold within 0.012 Å, and coordinations are Hoppe's effective ones. A cell's framework is the bonds of the cations on Ti's sites, up to 1.3 times each one's mean length. The cell counts as its phase while it keeps most of the ideal framework's bonds, gains few others, and keeps roughly its shape, so it may be tilted, distorted, or rebuilt around a dopant.", "known_errors": ["Against measurements, where the first method is judged by marks that were set beforehand. In these checks alone, a cell with any polar distortion counts as having a 1/ε of 0, since none of the measured crystals is ferroelectric.", "1/ε of rutile, anatase, SnO₂ and GeO₂ at room temperature, in r²SCAN+rVV10, PBEsol and the LDA: 7 values are off by a mean 27%, 31% and 21%, or with signs −23%, −31% and −19% (mark 20%). That misses.", "1/ε of rutile, titanates and BaZrO₃ under 50 K, in r²SCAN+rVV10, PBEsol and the LDA: 6 values are off by a mean 32%, 49% and 31%, or with signs −27%, −49% and −2.7% (mark 20%). That misses.", "1/ε between undoped oxides or their axes, in r²SCAN+rVV10, PBEsol and the LDA: 20 changes are off by 23%, 24% and 26% of their mean size (mark 50%); the sign is right in 20, 20 and 20 of 20 (mark 80%). That passes. Scored again afterwards, with each polar cell's own permittivity: 20 changes are off by 24%, 26% and 26% of their mean size; the sign is right in 20, 19 and 20 of 20.", "1/ε with doping or alloying, in rutile, perovskites and MgO, where Al in rutile has only a sign, in r²SCAN+rVV10, PBEsol and the LDA: 7 changes are off by 132%, 122% and 136% of their mean size (mark 50%); the sign is right in 8, 5 and 7 of 10 (mark 80%). That misses. Scored again afterwards, with each polar cell's own permittivity: 7 changes are off by 62%, 72% and 63% of their mean size; the sign is right in 8, 6 and 7 of 10.", "Anatase's soft mode under strain, with no measurement on strained rutile, in r²SCAN+rVV10, PBEsol and the LDA: 3 changes are off by 113%, 121% and 62% of their mean size (mark 50%); the sign is right in 3, 3 and 3 of 3 (mark 100%). That misses.", "SrTiO₃'s permittivity between ±1 MV/cm at room temperature, from a fit that is probably extrapolated, and which of two directions in rutile a field lowers more, in r²SCAN+rVV10, PBEsol and the LDA: 1 value is off by 39%, 54% and 17%, or with signs 39%, 54% and 17% (mark 30%); the sign is right in 1, 1 and 1 of 1 (mark 100%). That misses.", "Undoped oxides' soft modes at room temperature, in r²SCAN+rVV10, PBEsol and the LDA: 11 values are off by a mean 17%, 27% and 15%, or with signs −14%, −27% and −9% (mark 15%). That misses.", "Lattice constants from rutile to RuO₂, IrO₂ and SnO₂, in r²SCAN+rVV10, PBEsol and the LDA: 6 changes are off by 10%, 17% and 16% of their mean size (mark 20%); the sign is right in 6, 6 and 6 of 6 (mark 100%). That passes.", "Undoped oxides' lattice constants at room temperature, in r²SCAN+rVV10, PBEsol and the LDA: 12 values are off by a mean 0.2%, 0.3% and 1.2%, or with signs −0.2%, −0.3% and −1.2% (mark 0.5%). That passes.", "Undoped oxides' optical permittivity, which for the first method is PBEsol's on its structure, in r²SCAN+rVV10, PBEsol and the LDA: 7 values are off by a mean 15%, 16% and 15%, or with signs 15%, 16% and 15% (mark 10%). That misses.", "Undoped oxides' gaps, mostly optical ones, in HSE06, the dielectric-dependent hybrid, r²SCAN+rVV10, PBEsol and the LDA: 18 values are off by a mean 8%, 6%, 29%, 42% and 40%, or with signs −2.6%, 3.0%, −29%, −42% and −40% (mark 10%); 11 changes are off by 38%, 20%, 38%, 48% and 43% of their mean size (mark 50%); the sign is right in 10, 11, 10, 9 and 10 of 11 (mark 80%). That passes.", "A ferroelectric cell's permittivity is that of one frozen domain. So a dopant or strain that makes it more polar can lower it here, and yet raise it at room temperature, by bringing the Curie point nearer. No such permittivity has a check against measurements.", "A finer k-mesh moved a soft mode's force constant by up to 0.1 eV/Å² in rutile, anatase and SrTiO₃, which is about 3% of a permittivity of 100, and 30% of one of 1,000. Equivalent axes can differ by as much. Four cases were repeated whole on finer meshes, which moved their gaps by under 1%.", "In the first 63 repeats in Quantum ESPRESSO, with other potentials, PBEsol's 1/ε differed by a median 3%. Soft crystals differed more: KTaO₃'s permittivity was about 330 here and 2,500 there, and BaO's 109 and 75.", "A doped cell is one arrangement, and not an average over them. So the arrangement, and the cell's shape, can decide the sign of a change, and of a trend with the share.", "The learned potential slightly favours polar forms. Of the first 135 cells that were searched again from another seed, two ended lower, by 1 and 4 meV per formula unit. "], "static_permittivity_normal_to_the_film": {"r²SCAN+rVV10": 25.1, "PBEsol": 26.6, "LDA": 24.6}, "static_permittivity_along_a_b_c": {"r²SCAN+rVV10": [71.3, 71.3, 25.1], "PBEsol": [85.5, 85.5, 26.6], "LDA": [60.3, 60.3, 24.6]}, "mean_static_permittivity": {"r²SCAN+rVV10": 55.9, "PBEsol": 65.9, "LDA": 48.4}, "optical_permittivity_along_a_b_c": {"PBEsol on the r²SCAN+rVV10 structure": [6.5, 6.5, 5.91], "PBEsol": [6.49, 6.49, 5.9], "LDA": [6.53, 6.53, 5.91]}, "normal to the film": {"static_permittivity's_numerical_range": {"r²SCAN+rVV10": [25.0, 25.3], "PBEsol": [26.4, 26.8], "LDA": [24.4, 24.8]}, "permittivity_between_fields_of_±1_MV_per_cm": {"r²SCAN+rVV10": 25.2, "PBEsol": 26.7, "LDA": 24.6}, "polarisation_gained_in_each_field_uC_per_cm2": {"r²SCAN+rVV10": [2.14, 2.14], "PBEsol": [2.27, 2.27], "LDA": [2.09, 2.09]}, "energy_stored_in_each_field_J_per_cm3": {"r²SCAN+rVV10": [1.07, 1.07], "PBEsol": [1.14, 1.14], "LDA": [1.04, 1.04]}}, "soft_mode_along_a_b_c_per_cm": {"r²SCAN+rVV10": [100, 100, 307], "PBEsol": [88, 88, 294], "LDA": [109, 109, 308]}, "its_share_of_the_ions'_permittivity": {"r²SCAN+rVV10": [0.29, 0.29, 0.41], "PBEsol": [0.36, 0.36, 0.42], "LDA": [0.18, 0.18, 0.39]}, "the_cell's_lowest_and_highest_optical_vibration_per_cm": {"PBEsol": [56, 844]}, "gap_eV": {"r²SCAN+rVV10": 2.54, "PBEsol": 2.15, "LDA": 2.12, "HSE06": 3.69, "dielectric-dependent hybrid": 3.58}, "dielectric-dependent_hybrid's_share_of_exact_exchange": 0.159, "space_group": {"r²SCAN+rVV10": "P-42m", "PBEsol": "P-42m", "LDA": "P-42m"}, "a_b_c_A": {"r²SCAN+rVV10": [3.8, 3.8, 9.676], "PBEsol": [3.795, 3.795, 9.704], "LDA": [3.767, 3.767, 9.617]}, "angles_deg": {"r²SCAN+rVV10": [90.0, 90.0, 90.0], "PBEsol": [90.0, 90.0, 90.0], "LDA": [90.0, 90.0, 90.0]}, "volume_per_formula_unit_A3": {"r²SCAN+rVV10": 34.92, "PBEsol": 34.93, "LDA": 34.12}, "mean_polar_shift_of_Ti_along_a_b_c_A": {"r²SCAN+rVV10": [0.0, 0.0, 0.0], "PBEsol": [0.0, 0.0, 0.0], "LDA": [0.0, 0.0, 0.0]}, "as_a_film": {"normal_along_a_b_c": [0.0, 0.0, 1.0], "mean_stress_in_the_plane_GPa": {"r²SCAN+rVV10": 0.0, "PBEsol": 0.0, "LDA": 0.0}, "energy_over_the_stress-free_cell_meV_per_formula_unit": {"r²SCAN+rVV10": 0.0, "PBEsol": 0.0, "LDA": 0.0}}, "what_explains_them_in_r²SCAN+rVV10": {"by_element": {"Ti": {"mean_bond_A": 1.949, "shortest_bond_A": 1.9, "coordination": 5.9, "largest_shift_A": 0.07, "mean_PBEsol_born_charge_along_a_b_c_e": [6.47, 6.47, 5.55]}, "Hf": {"mean_bond_A": 2.047, "shortest_bond_A": 2.026, "coordination": 5.9, "largest_shift_A": 0.0, "mean_PBEsol_born_charge_along_a_b_c_e": [5.81, 5.81, 5.75]}, "O": {"largest_shift_A": 0.11, "mean_PBEsol_born_charge_along_a_b_c_e": [-3.19, -3.19, -2.79]}}, "framework's_bonds": {"ideal": 48, "lost": 0, "new": 0}, "valence_edge": {"over_the_mean_potential_at_the_oxygen_cores_eV": 122.28, "elements'_shares": {"O": 0.97}}, "conduction_edge": {"over_the_mean_potential_at_the_oxygen_cores_eV": 124.82, "elements'_shares": {"Ti": 0.97}}}, "changes": {"from": "anatase TiO₂ with 1 Hf for Ti in 8 formula units, stress-free", "1000 over the mean static permittivity": {"r²SCAN+rVV10": 0.0, "PBEsol": 0.0, "LDA": 0.0, "methods_agree_on_the_sign": "too close to tell"}, "the gap, in eV": {"r²SCAN+rVV10": 0.0, "PBEsol": 0.0, "LDA": 0.0, "HSE06": 0.0, "dielectric-dependent hybrid": 0.0, "methods_agree_on_the_sign": "too close to tell"}}, "r²SCAN+rVV10_structure": {"cell_A": [[3.8, 3.8, 0.0], [3.8, -3.8, 0.0], [0.0, 0.0, -9.676]], "fractional_positions": {"Ti": "0.0000 0.5000 0.5000; 0.2474 0.2526 0.2433; 0.0000 0.0000 0.0000; 0.2474 0.7474 0.7567; 0.7526 0.2526 0.7567; 0.7526 0.7474 0.2433; 0.5000 0.5000 0.0000", "Hf": "0.5000 0.0000 0.5000", "O": "0.0000 0.5000 0.2865; 0.0000 0.5000 0.7135; 0.0000 0.0000 0.7961; 0.5000 0.0000 0.2829; 0.2491 0.2509 0.0398; 0.2415 0.2585 0.4491; 0.5000 0.0000 0.7171; 0.0000 0.0000 0.2039; 0.2415 0.7415 0.5509; 0.2491 0.7491 0.9602; 0.5000 0.5000 0.7961; 0.7585 0.2585 0.5509; 0.7509 0.7491 0.0398; 0.7585 0.7415 0.4491; 0.7509 0.2509 0.9602; 0.5000 0.5000 0.2039"}}, "run_times": ["a search with the learned potential PET-MAD, 2 runs (24 atoms): 83 to 91 s each on 16 vCPUs (AMD EPYC).", "PBEsol relaxation in VASP, 4 runs (24 atoms): 85 to 153 s each on 16 vCPUs (AMD EPYC, Intel Xeon).", "PBEsol forces on displaced atoms in VASP, 2 runs (24 atoms): 1,326 to 1,347 s each on 16 vCPUs (AMD EPYC).", "r²SCAN+rVV10 relaxation in VASP, 2 runs (24 atoms): 701 to 1,061 s each on 16 vCPUs (AMD EPYC).", "PBEsol permittivity and Born charges by perturbation theory in VASP, 3 runs (24 atoms): 523 to 728 s each on 16 vCPUs (AMD EPYC, Intel Xeon).", "r²SCAN+rVV10 forces on displaced atoms in VASP, 4 runs (24 atoms): 523 to 729 s each on 16 vCPUs (AMD EPYC, Intel Xeon).", "r²SCAN+rVV10 relaxation under constant forces in VASP (24 atoms): 779 s on 16 vCPUs (AMD EPYC).", "r²SCAN+rVV10 levels on a fine mesh in VASP (24 atoms): 559 s on 16 vCPUs (AMD EPYC).", "PBEsol relaxation under constant forces in VASP (24 atoms): 167 s on 16 vCPUs (AMD EPYC).", "PBEsol levels on a fine mesh in VASP, 3 runs (24 atoms): 250 to 381 s each on 16 vCPUs (AMD EPYC).", "LDA relaxation in VASP, 2 runs (24 atoms): 250 to 332 s each on 16 vCPUs (AMD EPYC).", "LDA forces on displaced atoms in VASP, 2 runs (24 atoms): 483 to 486 s each on 16 vCPUs (AMD EPYC).", "LDA permittivity and Born charges by perturbation theory in VASP (24 atoms): 680 s on 16 vCPUs (AMD EPYC).", "LDA relaxation under constant forces in VASP (24 atoms): 178 s on 16 vCPUs (AMD EPYC).", "LDA levels on a fine mesh in VASP (24 atoms): 220 s on 16 vCPUs (Intel Xeon).", "HSE06 single point in VASP, 2 runs (24 atoms): 934 to 1,017 s each on 32 vCPUs (AMD EPYC).", "dielectric-dependent hybrid single point in VASP (24 atoms): 1,009 s on 32 vCPUs (AMD EPYC)."]}